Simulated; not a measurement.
{"formula": "Ba6Ni25S27", "space_group": "Pm-3m", "property": "magnetic moments under pressure", "method": {"name": "r²SCAN, from cells of slightly less and more volume with the shape and atoms relaxed, at 0 K", "program": "dft", "known_error": "In our tests of r²SCAN on three strongly magnetic metals, the net moment's fall with pressure was within 12% of the measured one in two of them, but three times too small in YFe₂, and in 29 crystals whose d ln m/d ln V was 1 or more, another meta-GGA found no magnetic order in half, and typically differed by a factor of two in the rest."}, "notes": ["The remaining notes are on the crystal's structure and ground state.", "r²SCAN can give a metal moments that are too large, or that the real one lacks, and can choose the wrong order."], "caution": "The crystal's structure or ground state is in some doubt; see the notes after the results.", "structure": {"cell": {"a": 10.02}, "sites": [["Ba", "6e", 0.3054, 0, 0], ["Ni", "1b", 0.5, 0.5, 0.5], ["Ni", "24m", 0.366, 0.366, 0.1404], ["S", "1a", 0, 0, 0], ["S", "6f", 0.2567, 0.5, 0.5], ["S", "8g", 0.2225, 0.2225, 0.2225], ["S", "12h", 0.2636, 0.5, 0]], "relaxed_in": "r²SCAN", "starting_structure": "a measured one from the Crystallography Open Database"}, "values": {"log_moment_slope_with_log_volume": 4.13, "hydrostatic_bulk_modulus_GPa": 69.6}, "ground_state": {"method": "r²SCAN", "program": "dft", "energy_above_hull_meV_per_atom": 41, "magnetic_order": "ferrimagnetic", "kind_of_order_is_decided_in_this_method": false}, "notes_on_the_results": {"notes": ["With 2% less and more volume (steps of 0.02 in ln V), and the shape and atoms relaxed, in the same magnetic order, the pressure changes by +1.46 and −1.33 GPa, which is a bulk modulus of 69.6 GPa.", "The integral of the spin density's size, which is 0.07 μB per atom, changes by −9.87% when squeezed and by +6.66% when stretched, so d ln m/d ln V is 4.13. The net moment changes by −0.145 and +0.086 μB per formula unit.", "The remaining notes are on the crystal's structure and ground state.", "The magnetic order is undecided, since the lowest states are too close to rank with confidence."]}, "run_times": {"this_property": ["r²SCAN relaxation in a fixed cell, 3 runs (58 atoms, 5×5×5 k-mesh, spin-polarised): from 85 s (3 steps) to 3.0 min (5 steps) on 16 vCPUs (AMD EPYC), summing to 7.0 min."]}}